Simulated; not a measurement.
{"title": "I* + H* → HI(g), at two neighbouring top atoms (Ge–I and Sn–H) on otherwise H-covered Ge(111)", "sort": "recombinative desorption", "process": "epitaxy on Ge from the vapour, or its doping, pretreatment or contamination", "equation": "I* + H* → HI(g)", "surface": "H-covered Ge(111): unreconstructed. Each dangling bond bears H, except at the reacting site. The site is two neighbouring top atoms (Ge and Sn), of which the first bears I and the second H. In the equation, * marks a group on the surface.", "series": [{"series": "recombinative desorption, as the reaction changes (crystal: Ge; face: (111); cover of the other sites: H; site: two neighbouring top atoms; site's atoms: Ge and Sn)", "what_changes": "the reaction", "here": "I* + H* → HI(g), at two neighbouring top atoms (Ge–I and Sn–H)"}, {"series": "recombinative desorption, as the site's atoms change (reaction: I* + H* → HI(g); crystal: Ge; face: (111); cover of the other sites: H; site: two neighbouring top atoms)", "what_changes": "the site's atoms", "here": "at two neighbouring top atoms (Ge–I and Sn–H)"}, {"series": "recombinative desorption, as the face changes (reaction: I* + H* → HI(g); crystal: Ge; cover of the other sites: H; site's atoms: Ge and Sn)", "what_changes": "the face", "here": "(111), at two neighbouring top atoms (Ge–I and Sn–H)"}], "method": {"slab": "The slab has 8 atomic layers, and was built at the bulk's r²SCAN+rVV10 lattice constants. Its lowest two layers are held, as is the underside's ending of H. The top's reconstruction and cover were chosen, and weren't tested against others. For this record DFT relaxed all but the 27 held atoms of the slab's 90 (SnGe₇₁H₁₇I), in a periodic cell of 12.00 by 12.00 Å at 120° (1.25 nm²) that is 30 Å high.", "dft": "Plane-wave PAW DFT in our DFT code, with a cutoff of 510 eV (around which the plane waves fade out), a 2×2 mesh of k-points shifted from Γ by 0.5 and 0.5 of a step, Gaussian smearing of 0.02 eV and a dipole correction. Each gas is one molecule in a box, at the same cutoff. Structures were converged on r²SCAN+rVV10's own forces, to 0.03 eV/Å unless a doubt says otherwise, by our optimiser, in which a learned potential only chooses the next point. Each energy is then a single point with a search for lower electronic states, magnetic ones included. The values in HSE06-D3(BJ), rev-vdW-DF2 and RPBE are such single points on r²SCAN+rVV10's structures, and not those methods' own minima or saddles. RPBE has no dispersion term, so can put a state that dispersion binds, as it does a large adsorbed molecule, far too high.", "search": "Paths were searched with the potential PET-MAD (PET-MAD-S 1.6, learned from r²SCAN without spin), with D3(BJ) added. From 1 choice of reacting atoms it relaxed 95 poses with the bonds half made, tried to climb from 3 of them to saddles, and drove the bonds from 10 other starts, and found 11 paths, repeats included. 2 of the lowest paths were then tried in DFT. The record gives one that runs downhill from the gas if there is one, and otherwise the lowest, preferring those without side reactions. A lower path, or another reaction altogether, may exist.", "zero_point_terms": "They are harmonic, from the vibrations of 9 atoms at and around the reacting bonds, with all the others held. Each is for r²SCAN+rVV10's own states, and needn't suit a method whose value is between others."}, "known_errors": ["This sort of step missed our check against measurements. Against 6 measured barriers to the desorption of H₂ from Si, Ge and diamond, and of HCl and HBr from Ge, with zero-point terms added and the lowest of our mechanisms for each, r²SCAN+rVV10 was off by 0.33 eV on average (15% of their mean size), and too high in 4. On the same structures the error was 0.34 eV (15%) in HSE06-D3(BJ), 0.43 eV (19%) in rev-vdW-DF2, 0.49 eV (21%) in RPBE. Of 8 differences over 0.3 eV between those cases, r²SCAN+rVV10 had the right sign in 8, and was off by 0.63 eV (39%) on average. Most of the references rest on desorption peaks with an assumed prefactor, and are uncertain by about 15%. The largest misses, on diamond, are each for one mechanism. ", "In 94 random steps of this kind, a second search with two to four times the tries found a path more than 0.1 eV lower, or one with no barrier, in 6, where barriers averaged 1.0 eV. Six slower ones hadn't ended, and neither search can find a mechanism that wasn't among its routes.", "On our structures, mostly of non-metals, VASP's single points repeated 133 of r²SCAN+rVV10's barriers to 0.008 eV on average (1% of their mean size), and 159 reaction energies to 0.012 eV (1%). A finer k-mesh moved such values by under 0.01 eV on average (under 1%), and by 0.17 eV at most.", "Energies are electronic ones, extrapolated to no smearing, with no zero-point, thermal or entropy terms and no spin–orbit coupling. They hold for this slab and coverage, and the slab's size wasn't varied for this case."], "reacting_bonds": {"site_and_mechanism": "the two groups join and leave", "bonds_to_form": ["I89–H90"], "bonds_to_break": ["Sn1–H90"], "bonds_free_to_break_or_stay": ["Ge5–I89"]}, "outcome": "No saddle was found. The atoms were dragged into the product's bonding, and fell out of it when they were let go. So as far as it was followed, the step needs only the rise to the products apart. The rest of the way to the gas wasn't calculated.", "values": [{"quantity": "rise with no saddle", "definition": "The energy of the products apart less that of the surface before the step. r²SCAN+rVV10 found no saddle on the way. The other methods didn't test for one.", "eV": {"r²SCAN+rVV10": 2.3, "HSE06-D3(BJ)": 2.45, "rev-vdW-DF2": 1.84, "RPBE": 1.43}, "agreement": "The slab's 3 methods with dispersion span 0.61 eV, or 27% of r²SCAN+rVV10's value.", "zero_point_term_to_add_eV": {"r²SCAN+rVV10": -0.06}}, {"quantity": "reaction energy", "definition": "The energy of the products apart less that of the surface before the step. It's negative where the step releases energy. The surface after is the lowest of 3 relaxed forms.", "eV": {"r²SCAN+rVV10": 2.3, "HSE06-D3(BJ)": 2.45, "rev-vdW-DF2": 1.84, "RPBE": 1.43}, "agreement": "The slab's 3 methods with dispersion agree on the sign, and span 0.61 eV, or 27% of r²SCAN+rVV10's value. RPBE, without dispersion, has the same sign as r²SCAN+rVV10.", "zero_point_term_to_add_eV": {"r²SCAN+rVV10": -0.06}}], "states": {"about": "All of these are r²SCAN+rVV10's, unless a key names another method. An atom's number is its place in the cell, and a bonded neighbour is any atom within about 1.3 times the sum of the covalent radii, which at a saddle can be a mere contact. Energies count from the surface before the step, with any arriving gas far away. Stiff vibrations are the harmonic ones above 1300 cm⁻¹, of the atoms around the reacting bonds alone. Bader's charges are left out where their basins were doubtful, and on a slab with covalent bonds between like atoms, where their signs can mislead. Löwdin's are on another scale, and are too positive by the electrons that their orbitals miss, as their mean shows. A slab's gap and edges are those of the whole thin slab at its k-points, surface states and underside included, so they aren't the material's own. Those points omit Γ, so they can overstate even the slab's gap, and serve only to compare states. Where a molecule has no bound empty level, its LUMO is a state of its box. The dipole is the whole cell's, and is positive where its positive end is on top.", "in_order": [{"state": "the surface before the step", "is": "a minimum", "energy_eV": 0.0, "lengths_Å": {"I89–H90": 4.08, "Sn1–H90": 1.72, "Ge5–I89": 2.57}, "stiff_vibrations_per_cm": [1864], "bonded_neighbours_Å": {"Sn1": "H90 1.72, Ge14 2.58, Ge13 2.58, Ge10 2.58", "Ge5": "Ge18 2.42, Ge14 2.42, Ge17 2.44, I89 2.57", "I89": "Ge5 2.57", "H90": "Sn1 1.72"}, "loewdin_charges_e": {"Sn1": 0.35, "Ge5": 0.14, "I89": -0.14, "H90": -0.07, "mean of all atoms": 0.03}, "gap_eV": {"r²SCAN+rVV10": 1.29, "HSE06-D3(BJ)": 1.63}, "band_edges_from_the_vacuum_eV": {"r²SCAN+rVV10": {"highest_filled": -4.87, "lowest_empty": -3.58}, "HSE06-D3(BJ)": {"highest_filled": -5.05, "lowest_empty": -3.42}}, "dipole_e_Å": -0.18}, {"state": "the path's start", "is": "a minimum", "energy_eV": 0.0, "lengths_Å": {"I89–H90": 4.08, "Sn1–H90": 1.72, "Ge5–I89": 2.57}}, {"state": "the path's end", "is": "no minimum, but the point to which the atoms were dragged", "energy_eV": 2.05, "lengths_Å": {"I89–H90": 1.62, "Sn1–H90": 3.51, "Ge5–I89": 4.34}}, {"state": "the surface after the step", "is": "a minimum", "bonded_neighbours_Å": {"Sn1": "Ge13 2.66, Ge10 2.67, Ge14 2.67", "Ge5": "Ge14 2.40, Ge18 2.40, Ge17 2.42"}, "loewdin_charges_e": {"Sn1": 0.09, "Ge5": 0.22, "mean of all atoms": 0.03}, "gap_eV": {"r²SCAN+rVV10": 0.32, "HSE06-D3(BJ)": 0.65}, "band_edges_from_the_vacuum_eV": {"r²SCAN+rVV10": {"highest_filled": -4.7, "lowest_empty": -4.38}, "HSE06-D3(BJ)": {"highest_filled": -4.84, "lowest_empty": -4.2}}, "dipole_e_Å": -0.09}, {"state": "the leaving gas", "is": "a molecule of HI", "lengths_Å": {"I89–H90": 1.61}, "stiff_vibrations_per_cm": [2317], "bonded_neighbours_Å": {"I89": "H90 1.61", "H90": "I89 1.61"}, "loewdin_charges_e": {"I89": -0.04, "H90": 0.11, "mean of all atoms": 0.04}, "homo_lumo_gap_eV": {"r²SCAN+rVV10": 5.62, "HSE06-D3(BJ)": 6.2}}]}, "structures": {"about": "Positions in Å of the reacting groups and the atoms that hold them, with the vacuum along +z. The slab is periodic in its plane, so two bonded atoms may be printed a cell apart. The minima and saddles are r²SCAN+rVV10's.", "the path's start": "Sn1 0.01 2.31 18.29; Ge5 2.03 5.79 18.02; Ge10 0.01 -0.08 17.32; Ge13 -2.06 3.50 17.32; Ge14 2.09 3.48 17.31; Ge17 -0.01 6.93 17.31; Ge18 4.04 6.93 17.30; I89 2.03 5.77 20.58; H90 0.01 2.28 20.01", "the surface after the step": "Sn1 -0.02 2.29 18.88; Ge5 2.03 5.72 17.65; Ge10 0.01 0.08 17.38; Ge13 -1.91 3.40 17.37; Ge14 1.93 3.34 17.38; Ge17 -0.04 6.93 17.31; Ge18 4.06 6.95 17.30"}, "run_times": ["relaxations with the learned potential PET-MAD and D3(BJ) (90 atoms): 14 s on 8 vCPUs (AMD EPYC).", "search for the step's paths with the learned potential PET-MAD and D3(BJ) (90 atoms): 1,828 s on 16 vCPUs (AMD EPYC).", "r²SCAN+rVV10 relaxation in our DFT code, with the learned potential PET-MAD choosing the steps, 6 runs (88 to 90 atoms): 117 to 572 s each on 16 vCPUs (AMD EPYC, Intel Xeon).", "r²SCAN+rVV10 single point in our DFT code, with a search for lower electronic states, 8 runs (88 to 90 atoms): 203 to 698 s each on 16 vCPUs (AMD EPYC, Intel Xeon).", "r²SCAN+rVV10 search for saddles and their ends in our DFT code, with the learned potential PET-MAD choosing the steps (90 atoms): 22,094 s on 16 vCPUs (Intel Xeon).", "r²SCAN+rVV10 relaxation of a molecule in our DFT code, with the learned potential PET-MAD choosing the steps (2 atoms): 13 s on 8 vCPUs (AMD EPYC).", "r²SCAN+rVV10 single point of a molecule in our DFT code, with a search for lower electronic states (2 atoms): 18 s on 8 vCPUs (AMD EPYC 9755).", "rev-vdW-DF2 single point of a molecule in our DFT code, with a search for lower electronic states (2 atoms): 19 s on 8 vCPUs (Intel Xeon).", "RPBE single point of a molecule in our DFT code, with a search for lower electronic states (2 atoms): 13 s on 8 vCPUs (Intel Xeon).", "HSE06-D3(BJ) single point of a molecule in our DFT code, with a search for lower electronic states (2 atoms): 20 s on 8 vCPUs (Intel Xeon).", "rev-vdW-DF2 single point in our DFT code, with a search for lower electronic states, 2 runs (88 to 90 atoms): 253 to 293 s each on 16 vCPUs (AMD EPYC 9755, Intel Xeon).", "RPBE single point in our DFT code, with a search for lower electronic states, 2 runs (88 to 90 atoms): 174 to 422 s each on 16 vCPUs (Intel Xeon).", "HSE06-D3(BJ) single point in our DFT code, with a search for lower electronic states, 2 runs (88 to 90 atoms): 25 to 30 s each on one H100.", "r²SCAN+rVV10 force constants by finite differences in our DFT code, 2 runs (88 to 90 atoms): 995 to 1,608 s each on 16 vCPUs (Intel Xeon).", "r²SCAN+rVV10 force constants by finite differences in our DFT code (2 atoms): 35 s on 8 vCPUs (Intel Xeon)."]}